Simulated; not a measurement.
{"formula": "RhPt8", "space_group": "I4/mmm", "property": "magnetic moments under pressure", "method": {"name": "r²SCAN, from cells of slightly less and more volume with the shape and atoms relaxed, at 0 K", "program": "dft", "known_error": "In our tests of r²SCAN on three strongly magnetic metals, the net moment's fall with pressure was within 12% of the measured one in two of them, but three times too small in YFe₂, and in 29 crystals whose d ln m/d ln V was 1 or more, another meta-GGA found no magnetic order in half, and typically differed by a factor of two in the rest."}, "notes": ["The values leave out spin–orbit coupling.", "The remaining notes are on the crystal's structure and ground state.", "r²SCAN can give a metal moments that are too large, or that the real one lacks, and can choose the wrong order."], "caution": "The crystal's structure or ground state is in some doubt; see the notes after the results.", "values": {"log_moment_slope_with_log_volume": 3.84, "hydrostatic_bulk_modulus_GPa": 255}, "structure": {"cell": {"a": 8.348, "c": 3.93}, "sites": [["Rh", "2a", 0, 0, 0], ["Pt", "8h", 0.3352, 0.3352, 0], ["Pt", "8i", 0.3313, 0, 0]], "relaxed_in": "r²SCAN", "starting_structure": "a calculated one from the Alexandria database"}, "ground_state": {"method": "r²SCAN", "program": "dft", "energy_above_hull_meV_per_atom": 0, "magnetic_order": "ferromagnetic"}, "notes_on_the_results": {"notes": ["With 2% less and more volume (steps of 0.02 in ln V), and the shape and atoms relaxed, in the same magnetic order, the pressure changes by +5.37 and −4.84 GPa, which is a bulk modulus of 255 GPa. Each 1% of volume changes a by 0.34% and c by 0.33%.", "The integral of the spin density's size, which is 0.59 μB per atom, changes by −8.44% when squeezed and by +6.92% when stretched, so d ln m/d ln V is 3.84. The net moment changes by −0.405 and +0.327 μB per formula unit.", "The remaining notes are on the crystal's structure and ground state.", "The ground state leaves out spin–orbit coupling, which is strong on Rh, and can change or remove the moments, and with them the order and any gap."]}, "run_times": {"this_property": ["r²SCAN relaxation in a fixed cell, 5 runs (9 atoms, 648 k-points, spin-polarised): from 17 s (1 step) to 27 s (3 steps) on 16 vCPUs (Intel Xeon), summing to 1.9 min."]}}